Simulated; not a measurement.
{"formula": "CaLaPdZn", "space_group": "Amm2", "property": "surface energy and work function", "of": {"face": "(0 1 1)", "terminations": ["half a plane of Ca, with Pd at 1.11 Å beneath it as cut", "half a plane of Ca, with La at 1.08 Å beneath it as cut"]}, "method": {"name": "r²SCAN on a slab", "program": "dft", "known_error": "In our r²SCAN tests, work functions were 0.2 eV too low on average and up to 0.7 (37 faces of 16 crystals), and five elements' mean surface energies within 21% of measurement; compounds' are untested."}, "notes": ["The surface stress is rough: in our test on one face of a metal, it went from 0.8 to 1.9 N/m with the mesh and the thickness.", "The cut leaves half of one plane on each side, and a face that ends in a whole plane can have very different values.", "The cut breaks 11.3 Ca–La (3.90 to 3.93 Å), 7.5 Ca–Zn (3.09 Å), 7.5 La–Pd (3.07 Å), 5.6 Ca–Pd (3.22 to 3.33 Å) and 3.8 La–Zn (3.18 Å) bonds per nm², for the two new faces together.", "The slab's two sides differ, so its energy and stress are their means, and any pair of numbers is in the order of the terminations.", "The slab is bare and stoichiometric. A learned potential (PET-OMat) chose its cut and starting positions, from which r²SCAN relaxed it, with its middle held. A reconstruction may have been missed, and no other thickness was tried."], "values": {"mean_surface_energy_J_per_m2": 0.92, "work_function_eV": [3.06, 2.75], "mean_tensile_surface_stress_averaged_over_directions_N_per_m": 0.7, "outer_atoms_move_out_from_slab_middle_A": [{"Ca": -0.13}, {"Ca": -0.07}]}, "structure": {"cell": {"a": 4.312, "b": 4.11, "c": 11.615}, "sites": [["Ca", "2a", 0, 0, 0], ["La", "2b", 0.5, 0, 0.2794], ["Pd", "2a", 0, 0, 0.7136], ["Zn", "2b", 0.5, 0, 0.5707]], "relaxed_in": "r²SCAN", "starting_structure": "a calculated one from the Alexandria database", "slab": {"atoms": 32, "thickness_A": 15.5, "surface_cell": {"a": 4.31, "b": 12.32, "gamma": 90.0}}}, "ground_state": {"method": "r²SCAN", "program": "dft", "energy_above_hull_meV_per_atom": 21, "magnetic_order": "none"}, "notes_on_the_results": {"notes": ["Another cut of this face gives 0.92 J/m², as the mean of its two sides."]}, "run_times": {"this_property": ["The learned potential PET-OMat, first guess at the structure, which DFT may not use (4 atoms): 9 s on 4 vCPUs (AMD EPYC).", "The learned potential PET-OMat, screening and relaxations of candidate slabs, 3 runs (at most 112 atoms): from 29 s (1 face) to 1.9 min (12 faces) on 16 vCPUs, summing to 2.9 min.", "r²SCAN relaxation in a fixed cell, 4 runs (cell with vacuum): from 27 s (12 atoms, 81 k-points, 4 steps) to 2.1 min (32 atoms, 27 k-points, 6 steps) on 16 vCPUs (Intel Xeon), summing to 4.2 min.", "r²SCAN single point, 6 runs: from 22 s (4 atoms, 3,136 k-points) to 2.4 min (32 atoms, 65 k-points, cell with vacuum) on 16 vCPUs, summing to 6.3 min.", "r²SCAN single point, 2 runs (4 atoms): 56 s (2,184 k-points) and 62 s (1,989 k-points) on 4 vCPUs (Intel Xeon).", "Together these used 3.7 vCPU-hours.", "These runs were for 4 cuts of its faces together."]}}